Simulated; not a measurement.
{"formula": "TlYMo2O8", "space_group": "P-3m1", "property": "relaxed structure and formation energy", "method": {"name": "r²SCAN", "program": "our DFT code", "known_error": "On oxides and halides in our tests, it missed measured formation enthalpies by 0.07 eV per atom and volumes by 1% on average. Its competing phases and elements may have used any of our builds. Put on one zero, their energies agreed within 0.13 meV per atom in nine of ten, but about one magnetic run in fifty ended in another state."}, "notes": ["A learned potential took the relaxation's first steps, and DFT finished it. No distortion of lower symmetry was looked for, except any that an order of spins or orbitals brings, so the crystal may be unstable against one.", "The values with spin–orbit coupling rest on a further run, with no atom moved. All the others leave it out. In our tests on six compounds, our DFT code and VASP differed by 0.01 eV per atom on average in the coupling's effect on the formation energy.", "The hull is built from a list of measured and predicted phases of these elements, in the same method. Most of those were relaxed by a learned potential and then loosely by DFT, which in a few left the potential's cell as it was.", "In our tests the cohesive energies of 22 transition metals missed by 0.4 eV per atom on average, and a compound carries its elements' errors in proportion.", "Without spin–orbit coupling, which lowers free atoms of Tl, Pb, Bi and Po, the cohesive energy is too high.", "A label such as O1 counts that element's sites, in the structure's order.", "The formation energy is relative to hcp Tl, hcp Y (ferromagnetic in r²SCAN, unlike the real metal; the moments lower that metal by about 40 meV per Y atom), bcc Mo and O₂ molecules.", "In a wide-gap oxide of Ti, V, Nb, Ta, Mo or W, the gap in r²SCAN is typically 0 to 15% below the measured edge of absorption, by our tests."], "structure": {"cell": {"a": 5.976, "c": 7.553}, "sites": [["Tl", "1a", 0, 0, 0], ["Y", "1b", 0, 0, 0.5], ["Mo", "2d", "1/3", "2/3", 0.2399], ["O", "2d", "1/3", "2/3", 1.0122], ["O", "6i", 0.1705, 0.8295, 0.3167]], "relaxed_in": "r²SCAN", "before_relaxation": {"source": "a calculated one from the Open Quantum Materials Database", "space_group": "P-3m1", "cell": {"a": 5.948, "c": 7.437}, "sites": [["Tl", "1a", 0, 0, 0], ["Y", "1b", 0, 0, 0.5], ["Mo", "2d", "1/3", "2/3", 0.2324], ["O", "2d", "1/3", "2/3", 0.9977], ["O", "6i", 0.1688, 0.8312, 0.3125]]}}, "values": {"formation_energy_eV_per_atom": -2.421, "energy_above_hull_meV_per_atom": 20, "cohesive_energy_eV_per_atom": 5.77, "band_gap_eV": 4.22, "gap_is_direct": true, "least_direct_gap_eV": 4.22, "density_g_per_cm3": 4.36, "volume_Å3_per_atom": 19.47, "magnetic_order": "none", "formation_energy_with_spin_orbit_eV_per_atom": -2.404, "band_gap_with_spin_orbit_eV": 4.18, "least_direct_gap_with_spin_orbit_eV": 4.18, "dimensions_of_bonding": 3, "is_polar": false, "nearest_neighbours_Å": {"Mo–O": 1.72, "Y–O": 2.24, "Tl–O": 2.97}, "neighbours": {"Tl": "12 O (6 at 2.97 and 6 at 3.45 Å)", "Y": "6 O at 2.24 Å [YO₆ octahedron, angles 86 to 94°]", "Mo": "4 O (1 at 1.72 and 3 at 1.78 Å) [MoO₄ tetrahedron]", "O1": "1 Mo at 1.72 Å and 3 Tl at 3.45 Å", "O2": "1 Mo at 1.78 Å, 1 Y at 2.24 Å and 1 Tl at 2.97 Å"}, "shortest_distances_of_other_pairs_Å": {"Tl–Y": 3.78, "Tl–Mo": 3.9, "Y–Mo": 3.97}, "lowest_mixture_of_other_formulas": [{"formula": "Y2Mo3O12", "space_group": "C2/c", "share_of_atoms": 0.708, "formation_energy_eV_per_atom": -2.729, "structure_is_by_analogy": true}, {"formula": "Tl2MoO4", "space_group": "C2", "share_of_atoms": 0.292, "formation_energy_eV_per_atom": -1.676, "structure_is_from": "the Materials Project"}], "energy_above_that_mixture_meV_per_atom": 1}, "notes_on_the_results": {"notes": ["Through its 12 O, Tl shares faces with 2 Y, and edges with 6 Tl and 6 Mo. Through its 6 O, Y shares faces with 2 Tl, and corners with 6 Mo. Through its 4 O, Mo shares edges with 3 Tl, and corners with 3 Y.", "The crystal lies 20 meV per atom above another structure of this formula, one built by analogy with a form of TlNdMo₂O₈, in space group P4/nnc. That structure has a formation energy of −2.441 eV per atom and 15.0 Å³ per atom, and is listed with 24 atoms in its primitive cell. On its own mesh of k-points, that structure's gap is 3.7 eV in r²SCAN.", "No moments survive from a start with parallel spins.", "The band gap is direct, at A."]}, "run_times": {"relaxation_and_ground_state": ["The learned potential PET-MAD, first guess at the structure, which DFT may not use (12 atoms): 13 s on 4 vCPUs (AMD EPYC).", "Our DFT code, r²SCAN single point, 3 runs (12 atoms): from 6 s (36 k-points, spin-polarised) to 20 s (240 k-points) on 4 vCPUs (Intel Xeon), summing to 34 s.", "Our DFT code, r²SCAN relaxation (12 atoms, 36 k-points, 4 steps): 7 s on 4 vCPUs (Intel Xeon).", "Our DFT code, r²SCAN single point with band energies, 2 runs (12 atoms, 36 k-points): 8 s (bands at 39 k-points) and 9 s (bands at 8 k-points) on 4 vCPUs (Intel Xeon).", "Our DFT code, r²SCAN+SOC single point with band energies (12 atoms, 36 k-points, bands at 9 k-points): 7 s on 16 vCPUs (Intel Xeon).", "Together these used 6.6 vCPU-minutes."]}}